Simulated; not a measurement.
{"formula": "YCuIn", "space_group": "Pmma", "property": "optical response and colour of a metal", "method": {"name": "r²SCAN", "program": "dft", "known_error": "In our tests on 21 metals, its reflectance near 633 nm missed the measured one by 4 percentage points in the median, but by 19 to 28 in copper, TiN and AuAl₂, and in an earlier test by 38 in VN."}, "notes": ["The spectrum is that of independent particles, without local fields or spin–orbit coupling. The free electrons' damping isn't calculated, but taken as 0.1 eV. The transitions between bands are smeared by 0.1 eV, and their lifetimes, which would smooth peaks and dips, are left out.", "A reflectance is a flat surface's at normal incidence, and the colour is that of its mirror reflection in daylight. They and ε are means over polarisations. The film is free-standing and has that mean ε, and the sunlight is AM1.5G. The sphere is far smaller than the wavelength, and a value for a range is a mean over photon energy.", "r²SCAN puts the filled d bands of Cu too high, so any transitions from them begin too low, in a true metal by some tenths of an eV.", "The lowest plasmon is taken as the first energy at which ε₁ rises through zero with an ε₂ under 2, or under 5 if that zero is sharp. The strongest peak of energy loss can lie far higher. Over 8 eV ε₁ often grazes zero, so the plasmon can be many eV wide, and another zero could have counted. Its energy hasn't been tested against measurement."], "structure": {"cell": {"a": 13.084, "b": 3.886, "c": 7.485}, "sites": [["Y", "2e", 0.25, 0, 0.1477], ["Y", "4i", 0.0454, 0, 0.7685], ["Cu", "2e", 0.25, 0, 0.5576], ["Cu", "4j", 0.0898, 0.5, 0.0562], ["In", "2f", 0.25, 0.5, 0.8087], ["In", "4j", 0.1223, 0.5, 0.4268]], "relaxed_in": "r²SCAN", "starting_structure": "a calculated one from the Alexandria database"}, "values": {"unscreened_plasma_energy_of_free_electrons_eV": 3.47, "least_unscreened_plasma_energy_over_polarisations_eV": 2.05, "polarisation_of_plasmon_and_onset": "along b", "lowest_plasmon_eV": 12.87, "interband_onset_eV": null, "reflectance_percent": {"450 nm": 51, "550 nm": 53, "633 nm": 57, "650 nm": 57}, "permittivity_at_633_nm": {"ε1": -3.3, "ε2": 18}, "interband_ε2": {"0.5 eV": 69, "0.75 eV": 55, "1 eV": 34, "1.25 eV": 23, "1.5 eV": 24, "2 eV": 18, "3 eV": 13, "5 eV": 5.9}, "plasmonic_quality_−ε1/ε2_at_633_nm": 0.18, "colour_CIELAB": {"L*": 78, "a*": 2, "b*": 3, "C*": 3}, "sunlight_absorbed_by_an_opaque_piece_percent": 41, "daylight_through_a_10_nm_film_percent": 27, "width_of_hyperbolic_range_eV": 0.0, "absorption_of_a_small_sphere_in_water_um2_per_um3": {"400 to 700 nm": 17, "700 to 1350 nm": 5.4}, "mean_interband_ε2_from_800_to_2500_nm": 40}, "ground_state": {"method": "r²SCAN", "program": "dft", "energy_above_hull_meV_per_atom": 26, "magnetic_order": "none"}, "notes_on_the_results": {"notes": ["The free electrons' plasma energy is 3.47 eV (2.1 along a, 5.2 along b and 2.3 along c). The plasmon is given for light polarised along b, where the crystal conducts best. With the transitions between bands, the lowest plasmon lies at 12.87 eV, where that polarisation's ε₁ rises through zero and ε₂, with the free electrons' part, is 0.48.", "For light polarised along b, the ε₂ of the transitions between bands is already over 1 at 0.3 eV, the lowest energy that is looked at, so no onset is given. A clear window, in which it stays under 1 just above the plasmon, is looked for only where the plasmon lies under 5 eV.", "At 633 nm, by axis, ε is −5.6 + 19i along a, −5.1 + 17i along b and 0.75 + 20i along c. Depending on the polarisation, it reflects 59% along a, 58% along b and 53% along c, a contrast of 6 points.", "The absorption of a small sphere of it in water has no strong, clear peak between 0.5 and 5 eV, but rises to 90 μm² per μm³ by 5 eV. The sphere's plasmon needs ε₁ near −3.5 and a small ε₂.", "From 1.04 eV to 2.73 eV, ε₁ is negative for one polarisation and positive for another, and that is the widest of several such stretches. But to count as hyperbolic it has to be larger in size than ε₂ in both, and no such range is 0.05 eV wide. Within that stretch it comes nearest at 1.28 eV, where ε is −11 + 30i along a, −7.8 + 17i along b and 8.6 + 25i along c.", "The remaining notes are on the crystal's structure and ground state.", "The crystal lies 26 meV per atom above another structure of this formula, one from the Materials Project in space group P-62m."]}, "run_times": {"this_property": ["r²SCAN single point with independent-particle optics (18 atoms, 180 k-points, 90-point k-mesh for the optics, 271 bands, k·p interpolation between the k-points): 2.0 min on 16 vCPUs (Intel Xeon)."]}}